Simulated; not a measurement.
{"formula": "Cs2WO4", "space_group": "Pnma", "property": "surface energy and band edges", "of": {"face": "(0 0 1)", "termination": "Cs, with 2 O at 0.69 Å beneath it as cut"}, "method": {"name": "r²SCAN on a slab, with HSE06 for the band edges that are marked so", "program": "dft", "known_error": "In our tests on ten faces, ionisation energies were on average 0.4 eV off in HSE06 and 0.8 in r²SCAN, and up to 1.1 and 1.7 too low (MgO), and seven faces' affinities 0.3 and 0.4 eV off on average, and up to 0.9 and 1.2; the surface energy is untested."}, "notes": ["The cut breaks 17.8 Cs–O (3.08 to 3.61 Å) bonds per nm², for the two new faces together.", "The slab is bare and stoichiometric. A learned potential (PET-OMat) chose its cut and starting positions, from which r²SCAN relaxed it, with its middle held. A reconstruction may have been missed.", "The values leave out spin–orbit coupling.", "The remaining notes are on the crystal's structure and ground state.", "In a wide-gap oxide of Ti, V, Nb, Ta, Mo or W, the gap in r²SCAN is typically 0 to 15% below the measured edge of absorption, by our tests."], "values": {"surface_energy_J_per_m2": 0.2, "ionisation_energy_eV": 5.71, "electron_affinity_eV": 0.18, "ionisation_energy_hse06_eV": 6.46, "electron_affinity_hse06_eV": 0.06, "tensile_surface_stress_averaged_over_directions_N_per_m": 0.1, "outer_atoms_move_out_from_slab_middle_A": {"Cs": -0.11}}, "structure": {"cell": {"a": 8.555, "b": 6.575, "c": 11.686}, "sites": [["Cs", "4c", 0.0084, 0.25, 0.208], ["Cs", "4c", 0.3298, 0.25, 0.9163], ["W", "4c", 0.2767, 0.25, 0.5784], ["O", "4c", 0.2056, 0.25, 0.4348], ["O", "4c", 0.4845, 0.25, 0.5792], ["O", "8d", 0.2056, 0.0281, 0.6489]], "relaxed_in": "r²SCAN", "starting_structure": "a calculated one from the Materials Project", "slab": {"atoms": 56, "thickness_A": 23.4, "surface_cell": {"a": 6.57, "b": 8.55, "gamma": 90.0}}}, "ground_state": {"method": "r²SCAN", "program": "dft", "energy_above_hull_meV_per_atom": 0, "magnetic_order": "none"}, "notes_on_the_results": {"notes": ["Another cut of this face gives 0.34 J/m²."]}, "run_times": {"this_property": ["The learned potential PET-OMat, first guess at the structure, which DFT may not use (28 atoms): 9 s on 4 vCPUs (Intel Xeon).", "The learned potential PET-OMat, screening and relaxations of candidate slabs, 4 runs (at most 128 atoms): from 92 s (1 face) to 13 min (13 faces) on 16 vCPUs, summing to 23 min.", "r²SCAN relaxation in a fixed cell, 10 runs (6 k-points, cell with vacuum): from 18 s (28 atoms, 4 steps) to 91 s (84 atoms, 9 steps) on 16 vCPUs, summing to 7.2 min.", "r²SCAN single point, 8 runs: from 22 s (28 atoms, 4 k-points, cell with vacuum) to 79 s (28 atoms, 12 k-points, cell with vacuum) on 4 vCPUs, summing to 5.4 min.", "r²SCAN single point, 10 runs (cell with vacuum): from 13 s (28 atoms, 12 k-points) to 76 s (84 atoms, 8 k-points) on 16 vCPUs (AMD EPYC), summing to 6.0 min.", "r²SCAN single point with band energies, 5 runs (cell with vacuum): from 43 s (56 atoms, 12 k-points, bands at 16 k-points) to 2.1 min (84 atoms, 8 k-points, bands at 14 k-points) on 16 vCPUs (AMD EPYC), summing to 7.7 min.", "r²SCAN single point with band energies, 2 runs (28 atoms, bands at 1 k-point): 16 s (12 k-points) and 20 s (18 k-points) on 4 vCPUs (AMD EPYC).", "HSE06 single point with band energies (28 atoms, 12 k-points, bands at 4 k-points): 23 s on 32 vCPUs (AMD EPYC).", "HSE06 single point, 5 runs (cell with vacuum): from 26 s (28 atoms, 4 k-points) to 97 s (56 atoms, 4 k-points) on 16 vCPUs (AMD EPYC), summing to 4.3 min.", "Together these used 13 vCPU-hours.", "These runs were for 5 cuts of its faces together."]}}